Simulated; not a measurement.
{"formula": "KNO3", "space_group": "R3m", "property": "Raman spectrum", "method": {"name": "harmonic modes at Γ, from force constants, Born charges and Raman tensors by perturbation theory in r²SCAN, with Placzek's formula for a powder's areas at 532 nm and 300 K, off resonance", "program": "The DFT code, with our own scripts for the modes, their symmetries and their areas", "known_error": "In our tests on 40 insulators, half of 110 measured Raman lines were met within 1.4%, and nine in ten within 7%; the line of largest area was the one that is measured strongest in 8 of 10 crystals (whose spectra we took from memory), and no efficiency was set against a measured one."}, "notes": ["Strongest means of largest area. Widths aren't calculated, and a narrow line may stand taller.", "Only a few kinds of bond are examined in naming a mode's motion, so it may also stretch others.", "Stability away from Γ wasn't calculated.", "The remaining notes are on the crystal's structure and ground state.", "The gap in r²SCAN is typically 20 to 30% too narrow, by our tests."], "values": {"lines_allowed_by_symmetry": 7, "strongest_line_cm-1": 138, "strongest_line_percent_of_area": 57, "strongest_line_efficiency_1e-9_per_cm_per_sr": 150, "total_efficiency_1e-9_per_cm_per_sr": 260, "lines": [{"frequency_cm-1": 127, "symmetry": "A1", "area_percent_of_strongest": 5, "kinetic_energy_and_motion": "K 61%, O 30%"}, {"frequency_cm-1": 138, "symmetry": "E", "area_percent_of_strongest": 100, "kinetic_energy_and_motion": "O 84%; turns NO₃ groups"}, {"frequency_cm-1": 160, "symmetry": "E", "area_percent_of_strongest": 23, "kinetic_energy_and_motion": "K 47%, O 47%"}, {"frequency_cm-1": 724, "symmetry": "E", "area_percent_of_strongest": 7, "kinetic_energy_and_motion": "O 93%; bends NO₃ groups"}, {"frequency_cm-1": 833, "symmetry": "A1", "area_percent_of_strongest": "<1", "kinetic_energy_and_motion": "N 77%, O 23%; bends NO₃ groups"}, {"frequency_cm-1": 1080, "symmetry": "A1", "area_percent_of_strongest": 38, "kinetic_energy_and_motion": "O 100%; stretches N–O symmetrically"}, {"frequency_cm-1": 1373, "symmetry": "E", "area_percent_of_strongest": 3, "kinetic_energy_and_motion": "N 71%, O 29%; stretches N–O antisymmetrically"}], "optical_modes_by_where_symmetry_allows_them": {"Raman and infrared": "3A1 + 4E", "neither Raman nor infrared": "A2"}, "mean_electronic_permittivity": 2.17}, "structure": {"cell": {"a": 5.446, "c": 8.827}, "sites": [["K", "3a", 0, 0, 0], ["N", "3a", 0, 0, 0.4362], ["O", "9b", 0.1329, 0.8671, 0.4348]], "relaxed_in": "r²SCAN", "starting_structure": "a measured one from the Crystallography Open Database"}, "ground_state": {"method": "r²SCAN", "program": "dft", "energy_above_hull_meV_per_atom": 0, "magnetic_order": "none"}, "notes_on_the_results": {"notes": ["Polar modes are given at their transverse frequencies, with only the Raman area that is scattered within about 15 cm⁻¹ of those. Their longitudinal and oblique waves scatter at other frequencies, up to 1465 cm⁻¹, and are left out of the lines, the total and the shares."]}, "run_times": {"this_property": ["r²SCAN DFPT Γ-point phonons, permittivity and Born charges with their ground state (5 atoms, 175 k-points, further k-points of its own for the field's response): 18 s on 4 vCPUs (AMD EPYC).", "r²SCAN DFPT Raman tensors and χ⁽²⁾ with their ground state (5 atoms, 4×4×4 k-mesh, 5×5×5 k-mesh for the density and further k-points of its own for the field's response): 9 s on 16 vCPUs (AMD EPYC).", "Together these used 3.6 vCPU-minutes."]}}